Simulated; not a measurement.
{"formula": "AsSe2", "space_group": "C2/m", "property": "point defect", "of": {"defect": "Se vacancy", "site": ["Se", "4i", 0.4726, 0, 0.1706]}, "method": {"name": "r²SCAN+rVV10 supercell at one k-point, searched from several starting structures in PBEsol, corrected for its size, and set against HSE06's band edges", "program": "VASP 6.6.1, with our DFT code for the band edges and the permittivity, and pydefect 0.10.1 for the correction", "known_error": "Seven anion vacancies' levels were 0.6 eV from measured ones on average; formation energies were 0.5 eV off for Schottky and Frenkel pairs, nearly all in halides, and a like calculation of neutral oxygen vacancies was 0.8 eV off."}, "caution": "Some of these results are doubtful; see the notes after them.", "values": {"host_band_gap_eV": 1.1, "stable_charges": [0, -2], "further_charges_may_be_stable": true, "transition_levels": [{"charges": "0/-2", "above_valence_band_eV": 0.39, "below_conduction_band_eV": 0.72}], "formation_energy_with_fermi_level_at_valence_band_top_eV": {"0": 0.38, "-2": 1.15}, "formation_energy_with_fermi_level_in_mid_gap_eV": 0.04, "growth_for_these_energies": {"favours_the_defect": "most", "chemical_potentials_from_elements_at_0_K_eV": {"Se": 0.0}, "in_equilibrium_with": ["the phases into which the crystal would decompose, in its place", "elemental Se"]}}, "structure": {"cell": {"a": 14.973, "b": 3.851, "c": 5.711, "beta": 111.29}, "sites": [["As", "4i", 0.1567, 0, 0.0564], ["Se", "4i", 0.2096, 0, 0.7109], ["Se", "4i", 0.4726, 0, 0.1706]], "relaxed_in": "r²SCAN+rVV10", "starting_structure": "a calculated one from the Alexandria database"}, "ground_state": {"method": "r²SCAN+rVV10", "program": "our DFT code", "energy_above_hull_meV_per_atom": 41, "magnetic_order": "none"}, "notes_on_the_results": {"notes": ["By its imaginary polar vibration the perfect crystal would distort at 0 K, and these numbers are for the undistorted form.", "Charges from +2 to −2 were calculated, in a supercell of 48 atoms whose images lie 9.6 Å apart. There, at one mean-value k-point, away from Γ, VASP relaxed 16 defect structures with PBEsol, and then, with r²SCAN+rVV10, the best at each charge that the defect held. A relaxation stops, often at its first step in the second functional, once it is predicted to gain under 4 meV more in the first or 8 meV in the second, and that gain is counted. One that runs out of steps may have up to 50 meV left. The size correction (after Kumagai and Oba) uses a static permittivity taken as 8 to over 200 by axis. In our DFT code's perturbation theory with r²SCAN a polar vibration is imaginary, at 80i cm⁻¹, so the crystal has no static permittivity of its own, and that vibration is taken as real and very soft. Of two sites it is on the one that is lowest at a charge of 0, by 0.69 eV in PBEsol. Its other charges were started only there, and on another site its levels may differ.", "Aligned by the mean electrostatic potential, HSE06's valence-band top lies 0.15 eV below r²SCAN+rVV10's, and its conduction-band bottom 0.23 eV above r²SCAN+rVV10's, whose gap is 0.73 eV with the supercell's settings. Unless it is said below, a deep level stays put while those edges move, so its depth changes by that edge's shift.", "The level (0/−2) is where those two charges cross, but the charge −1 may be stable between them, since its hole might trap itself in so polar a crystal, and no distortion that would trap it was calculated. The charge of 0 may not be stable at all, since the state at a charge of −1 may lie lower.", "At a charge of 0, its nearest Se (at first 2.37 Å away) moves about 0.15 Å inwards, and its 2 nearest As (at first 2.70 Å away) move about 0.1 Å outwards. At a charge of −2, one As atom nearby moves 2.2 Å, into the empty site, and then has 2 Se at 2.41 to 2.45 Å and 1 As at 2.49 Å, and 5 atoms have between them formed 2 As–Se bonds of 2.41 to 2.62 Å and 1 As–As bond of 2.49 Å.", "These energies put the crystal 41 meV per atom above its competing phases of other formulas, so it is taken as level with them, which narrows the chemical potentials' range or fixes them.", "At a charge of 0 and −2 at least one starting structure didn't settle, or rearranged the whole cell, and is left out.", "These further numbers aren't settled. A state at a charge of −1 isn't counted, since a carrier might trap itself more deeply. If it is counted, then by r²SCAN+rVV10's own states, at 0, −1 and −2, the metastable (−1/−2) lies 0.08 eV above the valence-band top.", "With the Fermi level less than 0.53 eV below the conduction-band bottom its energy is below zero, so it would form until it had pushed the Fermi level back.", "At a charge of −2 it has in effect become As on Se's site beside a vacancy of As. No barrier to that change was calculated, so a plain vacancy may persist, with other levels. Only the nearest neighbours are listed, so longer bonds may be left out.", "The remaining notes are on the crystal's structure and ground state.", "Another structure of this formula, one from Alexandria in space group C2, lies 26 meV per atom below the crystal.", "At its size, the gap in r²SCAN+rVV10 is typically 20 to 40% too narrow, by our tests, and can be under half the real one."]}, "run_times": {"this_property": ["Our DFT code, r²SCAN single point, 2 runs (6 atoms): 6 s (64 k-points) and 12 s (240 k-points) on 4 vCPUs (AMD EPYC).", "Our DFT code, r²SCAN single point with band energies (6 atoms, 196 k-points, bands at 216 k-points): 9 s on 16 vCPUs (AMD EPYC).", "Our DFT code, r²SCAN single point with band energies, 2 runs (6 atoms, 196 k-points): 9 s (bands at 17 k-points) and 11 s (bands at 65 k-points) on 4 vCPUs (AMD EPYC).", "Our DFT code, HSE06 single point with band energies (6 atoms, 135 k-points, bands at 9 k-points): 2.1 min on 16 vCPUs (AMD EPYC).", "Our DFT code, r²SCAN single point with band energies (6 atoms, 135 k-points, bands at 4 k-points): 8 s on 4 vCPUs (AMD EPYC).", "Our DFT code, r²SCAN DFPT Γ-point phonons, permittivity and Born charges with their ground state (6 atoms, 196 k-points, 1,176-point k-mesh for the density and further k-points of its own for the field's response): 69 s on 16 vCPUs (AMD EPYC).", "pydefect, finite-size charge corrections, 13 runs: 2 to 5 s each on 4 vCPUs (AMD EPYC), summing to 46 s.", "Its runs, timed or not, include those on the perfect crystal, and any on an element, but not those behind its hull of competing phases."]}}